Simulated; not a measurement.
{"formula": "CsHgAuSe2", "space_group": "Cmme", "property": "spin–orbit splittings at the band edges", "method": {"name": "r²SCAN with spin–orbit coupling", "program": "dft", "known_error": "In our tests on 11 semiconductors with no atom heavier than tellurium, r²SCAN's split-off energies were typically 5% under the measured ones (in Carrier and Wei, arXiv:cond-mat/0403409), while its gaps are usually too narrow, and its spin splittings have had only one test against measurement (Sakano et al., arXiv:1205.3005)."}, "notes": ["The bands, and so the gap, were made self-consistent with spin–orbit coupling, with no atom moved.", "The crystal has an inversion, which with time reversal keeps every level twofold, so no band's spins are split.", "Coordinates of k are in the reciprocal axes of the conventional cell.", "The remaining notes are on the crystal's structure and ground state.", "The gap in r²SCAN+rVV10 is typically 20 to 30% too narrow, by our tests."], "values": {"r²SCAN_gap_without_the_coupling_eV": 1.6, "r²SCAN_gap_with_the_coupling_eV": 1.57, "valence_top_at": "zone-boundary point k = (0, 0, 0.5)", "conduction_bottom_at": "Γ", "valence_spin_splitting_meV": 0, "valence_spin_splitting_coefficient_α_eV_Å": 0, "conduction_spin_splitting_meV": 0, "conduction_spin_splitting_coefficient_α_eV_Å": 0}, "structure": {"cell": {"a": 6.727, "b": 13.85, "c": 6.566}, "sites": [["Cs", "4g", 0, 0.25, 0.265], ["Hg", "4a", 0.25, 0, 0], ["Au", "4d", 0, 0, 0.5], ["Se", "8m", 0, 0.114, 0.7799]], "relaxed_in": "r²SCAN+rVV10", "starting_structure": "a calculated one, made by putting other elements into a structure from the Materials Project or the Crystallography Open Database and relaxing it with the learned potential PET-OMat"}, "ground_state": {"method": "r²SCAN+rVV10", "program": "dft", "energy_above_hull_meV_per_atom": 1, "magnetic_order": "none"}, "notes_on_the_results": {"notes": ["Without the coupling, neither edge is a threefold level that lies clear of the other bands, so no split-off energy is given."]}, "run_times": {"this_property": ["r²SCAN single point, 2 runs (10 atoms): 9 s (36 k-points) and 14 s (128 k-points) on 4 vCPUs (Intel Xeon).", "r²SCAN single point with band energies, 3 runs (10 atoms, 36 k-points): from 16 s (bands at 26 k-points) to 42 s (bands at 63 k-points) on 4 vCPUs (Intel Xeon), summing to 74 s.", "r²SCAN+SOC single point with band energies (10 atoms, 36 k-points, with a search for the band edges over many further k-points): 9 s on 16 vCPUs (AMD EPYC).", "Together these used 8.9 vCPU-minutes."]}}